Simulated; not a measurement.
{"formula": "KBaBiPoO6", "space_group": "P2_1/m", "property": "band gap", "method": {"name": "HSE06, without phonons or spin–orbit coupling, but for the values that name the coupling", "program": "dft", "known_error": "In our tests HSE06 closed several narrow gaps, of up to 0.3 eV, and an optical one of 0.75 eV. A zero can also be false where the real crystal has a lower symmetry."}, "notes": ["The calculation keeps the crystal's symmetry, so it could miss a gap that needs orbitals or charges to order, or atoms to pair.", "The remaining notes are on the crystal's structure and ground state.", "Nearly all the compounds of Po from which the hull is built are copies of like elements' compounds, so a missing competing phase is likelier than usual."], "caution": "The crystal's structure or ground state is in some doubt; see the notes after the results.", "values": {"band_gap_eV": 0.0, "band_gap_with_spin_orbit_eV": 0.0}, "structure": {"cell": {"a": 6.116, "b": 6.099, "c": 8.642, "beta": 89.98}, "sites": [["K", "2e", 0.2438, 0.25, 0.4996], ["Ba", "2e", 0.2455, 0.25, 0.0002], ["Bi", "2e", 0.7481, 0.25, 0.2587], ["Po", "2e", 0.7485, 0.25, 0.7525], ["O", "2e", 0.7142, 0.25, 0.5168], ["O", "2e", 0.7824, 0.25, 0.9952], ["O", "4f", 0.0119, 0.5094, 0.2507], ["O", "4f", 0.4901, 0.5103, 0.2169]], "relaxed_in": "r²SCAN", "starting_structure": "a guess, made by putting other elements into another crystal's structure, with its cell estimated from like compounds, by learned potentials and a fit to DFT's volumes"}, "ground_state": {"method": "r²SCAN", "program": "dft", "energy_above_hull_meV_per_atom": 6, "band_gap_eV": 0.0, "band_gap_with_spin_orbit_eV": 0.0, "magnetic_order": "none"}, "notes_on_the_results": {"notes": ["The valence and conduction bands overlap, by at least 0.03 eV.", "When HSE06 is made self-consistent with spin–orbit coupling, any gap is still under 0.05 eV.", "The remaining notes are on the crystal's structure and ground state.", "The crystal lies 6 meV per atom above another structure of this formula, one built by analogy with a form of KBaCeBiO₆, in space group P4_2/mmc.", "The ground state's bands, in r²SCAN, touch or overlap only slightly, and that functional can close a real gap."]}, "run_times": {"this_property": ["HSE06 single point with band energies (20 atoms, 75 k-points, bands at 10 k-points): 53 s on 16 vCPUs (AMD EPYC).", "HSE06+SOC single point with band energies (20 atoms, 75 k-points, bands at 3 k-points): 3.6 h on 16 vCPUs (AMD EPYC).", "Together these used 57 vCPU-hours."]}}